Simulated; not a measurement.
{"formula": "Ba5MgGa2", "space_group": "I4/mcm", "property": "orbital make-up of the electronic states", "method": {"name": "r²SCAN, with Löwdin's projections of the states", "program": "our DFT code", "known_error": "In our tests on 61 crystals, our DFT code and VASP agreed within 0.05 eV on a centre and 1 point on a share nine times in ten, but another choice of orbitals often changes a share by 10 to 60% of itself, and typically moves a centre by 0.1 eV, or by 0.3 for an early metal's d and 0.7 for a metal's p."}, "notes": ["Our DFT code projects the states on free atoms' orbitals, made orthogonal by Löwdin's method, and our own script averages over energy, so counts and shares are approximate.", "A shell's centre is the mean energy of the middle 80% of its filled states, over all its element's atoms, and its marks are the means around their 10% and 90% points. Its count includes its share of the bonds, so a formally empty shell has one too.", "Energies are from the Fermi level, and states are counted down to −17 eV. A shell may have gaps between its marks, so its centre is a mean and needn't be a level. Weight in a distant band can pull a mark far out, and the centre too.", "Densities of states are of both spins, and are converged to about 5%, except beside narrow peaks and in dips. Those at the Fermi level are averaged over about 0.1 eV, so beside a steep edge they take in its tail.", "The rest of the states lies in shells that aren't named, such as most elements' outer s, or in no orbital, as between the atoms. Most metals' empty p shells aren't projected on, so their neighbours' counts and shares take in part of that weight.", "The empty d shell of Ba is projected on for the shares, and not for the counts.", "The d shell of Ba is wide enough to take in part of the neighbours' states, so its weight at the Fermi level can be too high.", "These states are calculated without spin–orbit coupling, which would split Ba 5p."], "caution": "The crystal's structure or ground state is in some doubt; see the notes after the results.", "values": {"filled_shells": {"Ba 5p": {"electrons_per_atom": 6.0, "centre_eV": -14.41, "lower_mark_eV": -14.7, "upper_mark_eV": -14.2}, "Ga 4s": {"electrons_per_atom": 1.5, "centre_eV": -5.55, "lower_mark_eV": -6.8, "upper_mark_eV": -3.3}, "Ga 4p": {"electrons_per_atom": 3.1, "centre_eV": -1.08, "lower_mark_eV": -5.2, "upper_mark_eV": -0.2}}, "states_at_the_fermi_level_per_eV_per_atom": 0.74, "mean_states_per_eV_per_atom_in_ranges_from_the_fermi_level": {"−1.5 to 0 eV": 0.89, "−0.3 to 0 eV": 0.92, "0 to 0.3 eV": 0.97, "0 to 1.5 eV": 1.27}, "shares_at_the_fermi_level_percent": {"Ba 5d": 58, "Ga 4p": 24, "the rest": 18}, "states_at_the_fermi_level_per_eV_per_atom_of_its_element": {"Ba 5d": 0.68, "Ga 4s": 0.014, "Ga 4p": 0.71}}, "structure": {"cell": {"a": 8.886, "c": 18.028}, "sites": [["Ba", "4c", 0, 0, 0], ["Ba", "16l", 0.1766, 0.6766, 0.1351], ["Mg", "4a", 0, 0, 0.25], ["Ga", "8h", 0.3991, 0.8991, 0]], "relaxed_in": "r²SCAN", "starting_structure": "a calculated one from the Alexandria database"}, "ground_state": {"method": "r²SCAN", "program": "our DFT code", "energy_above_hull_meV_per_atom": 20, "magnetic_order": "ferromagnetic", "kind_of_order_is_decided_in_this_method": false}, "notes_on_the_results": {"notes": ["Within 1.5 eV of the Fermi level the density of states, per eV and atom and averaged over about 0.1 eV, is highest (1.80) at +1.10 eV. Within 1.5 eV of the Fermi level it is lowest (0.53) at −0.95 eV.", "The remaining notes are on the crystal's structure and ground state.", "The magnetic order is undecided, since the runs disagree on how the lowest states rank. DFT often gives a metal weak moments that the real one lacks, so this one's may not be real.", "In its magnetic order, a distortion strains the crystal by up to 0.3% and shifts atoms by up to 0.03 Å, which is averaged out in the structure that is given."]}, "run_times": {"this_property": ["Our DFT code, r²SCAN single point with density of states, with its SCF unconverged, 2 runs (32 atoms, 60 k-points, 315-point k-mesh for the density of states, spin-polarised): 25 to 27 min each on 16 vCPUs (AMD EPYC).", "Our DFT code, r²SCAN single point with density of states, 2 runs (32 atoms, 60 k-points, 315-point k-mesh for the density of states, spin-polarised): 46 to 63 min each on 32 vCPUs.", "Together these used 73 vCPU-hours.", "Of these, the runs added for the analysis of the shells (methods run: r²SCAN) used 31 vCPU-hours.", "Of these, the runs added for the analysis of the Fermi level (methods run: r²SCAN) used 41 vCPU-hours.", "A calculation may also rest on runs that weren't added for it."]}}